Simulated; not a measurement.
{"formula": "KEuGeS4", "space_group": "P2_1", "property": "Mössbauer parameters", "of": {"nucleus": "151Eu"}, "method": {"name": "r²SCAN+rVV10", "program": "dft", "known_error": "In our tests its isomer shifts missed 26 measured ones by 1.3 mm/s on average, of a range of 14."}, "notes": ["The parameters are for atoms at rest. Velocities are for the γ ray of 21.54 keV. The coupling is eQVzz, for the ground level's tabulated quadrupole moment Q of +903 mb (Stone, IAEA, INDC(NDS)-0833, 2021).", "The isomer shift is against EuF₃, from the density at the nucleus by a straight line that is fitted to the measured shifts of 26 sites. It spreads the shifts of Eu(II) about half as widely again as they are measured. For Eu(III) it has held only in oxides and a fluoride. Beside Cl and Br, r²SCAN left that ion partly divalent, and its shift 4 mm/s too low. We haven't compared this nucleus's calculated couplings with measured ones.", "Spin–orbit coupling is left out, which can move the gradients at and beside Eu. In our tests it moved some heavy elements' by next to nothing, and Bi's in Bi₂Se₃ by over half.", "The gradients are those of the magnetic state, whose order, uneven filling of the orbitals or slight distortion can give a site a gradient or an asymmetry that the structure's symmetry forbids.", "In a metal, Eu that is really trivalent or of intermediate valence can come out too nearly divalent, with a shift that is several mm/s too low.", "The remaining notes are on the crystal's structure and ground state.", "r²SCAN can make the volume of a compound of divalent Eu 5% too small. It also binds trivalent Eu too weakly, by about 0.6 eV for each Eu atom beyond its usual error, in our test against measurement."], "caution": "The crystal's structure or ground state is in some doubt; see the notes after the results.", "structure": {"cell": {"a": 6.617, "b": 6.665, "c": 8.521, "beta": 107.71}, "sites": [["K", "2a", 0.2358, 0, 0.4363], ["Eu", "2a", 0.2658, 0.9743, 0.9426], ["Ge", "2a", 0.2807, 0.5188, 0.1831], ["S", "2a", 0.0742, 0.5728, 0.9283], ["S", "2a", 0.0842, 0.5246, 0.3478], ["S", "2a", 0.4739, 0.2568, 0.7704], ["S", "2a", 0.4785, 0.2459, 0.212]], "relaxed_in": "r²SCAN+rVV10", "starting_structure": "a measured one from the Crystallography Open Database"}, "values": {"sites": {"Eu": {"isomer_shift_mm_per_s": -3.2, "quadrupole_coupling_mm_per_s": null}}}, "ground_state": {"method": "r²SCAN+rVV10", "program": "dft", "energy_above_hull_meV_per_atom": 18, "magnetic_order": "ferromagnetic", "kind_of_order_is_decided_in_this_method": false}, "notes_on_the_results": {"notes": ["At Eu the calculation gives a quadrupole coupling eQVzz of −6.29 mm/s, from Vzz = −5.00 at 31° to its shortest bond (to S) and η = 0.80, with Vzz in 10²¹ V/m².", "No quadrupole coupling is given as a value, since the f shell isn't half full, and this calculation can't be relied on for which of its orbitals are filled.", "No hyperfine field is given, since in our tests at Eu and Gd its contact part was 3 to 8 times the whole measured field.", "The remaining notes are on the crystal's structure and ground state.", "Its Eu has a moment of about 6 μB, which marks it as trivalent, or nearly so. The real trivalent ion has no moment in its ground state, since its orbital moment, which is left out here, cancels its spin. r²SCAN+rVV10 also puts its one empty majority-spin 4f level at or just above the Fermi level, which closes any real gap or makes it far too narrow.", "The magnetic order is undecided, since the lowest states are too close to rank with confidence.", "r²SCAN puts europium's filled 4f states too high, which often closes a gap, and then makes its magnetic order unreliable. In that functional the crystal's electrons nearly fill whole bands, so the real one may well be a semiconductor.", "r²SCAN+rVV10 can choose the wrong magnetic order in a metal."]}, "run_times": {"this_property": ["r²SCAN+rVV10 single point with electric field gradients, 2 runs (14 atoms, spin-polarised): 2.8 min (240 k-points) and 5.0 min (528 k-points) on 16 vCPUs (AMD EPYC)."]}}